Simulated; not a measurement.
{"formula": "La6RhPt5", "space_group": "C2/m", "property": "relaxed structure and formation energy", "method": {"name": "r²SCAN", "program": "our DFT code", "known_error": "On alloys and other crystals with few anions or none in our tests, it missed measured formation enthalpies by 0.05 eV per atom and volumes by 1.5% on average. Its competing phases and elements may have used any of our builds. Put on one zero, their energies agreed within 0.13 meV per atom in nine of ten, but about one magnetic run in fifty ended in another state."}, "notes": ["A learned potential took the relaxation's first steps, and DFT finished it. No distortion of lower symmetry was looked for, except any that an order of spins or orbitals brings, so the crystal may be unstable against one.", "The values with spin–orbit coupling rest on a further run, with no atom moved. All the others leave it out. In our tests on six compounds, our DFT code and VASP differed by 0.01 eV per atom on average in the coupling's effect on the formation energy.", "The hull is built from a list of measured and predicted phases of these elements, in the same method. Most of those were relaxed by a learned potential and then loosely by DFT, which in a few left the potential's cell as it was.", "In our tests the cohesive energies of 22 transition metals missed by 0.4 eV per atom on average, and a compound carries its elements' errors in proportion.", "The states at the Fermi level are averaged over about 0.1 eV.", "A label such as La1 counts that element's sites, in the structure's order.", "The formation energy is relative to double hcp La, fcc Rh and fcc Pt.", "Our list of phases has no other structure of this formula, so none was compared."], "values": {"formation_energy_eV_per_atom": -1.15, "energy_above_hull_meV_per_atom": 46, "cohesive_energy_eV_per_atom": 5.94, "band_gap_eV": 0.0, "states_at_fermi_level_per_eV_per_atom": 0.47, "unenhanced_sommerfeld_coefficient_mJ_per_K2_per_mol_of_atoms": 1.12, "density_g_per_cm3": 9.9, "volume_Å3_per_atom": 26.72, "magnetic_order": "none", "formation_energy_with_spin_orbit_eV_per_atom": -1.096, "band_gap_with_spin_orbit_eV": 0.0, "states_at_fermi_level_with_spin_orbit_per_eV_per_atom": 0.49, "dimensions_of_bonding": 3, "is_polar": false, "nearest_neighbours_Å": {"La–Rh": 2.93, "La–Pt": 2.99}, "neighbours": {"La1": "1 Rh at 2.95 Å and 5 Pt (4 at 3.00 and 1 at 3.04 Å)", "La2": "1 Rh at 2.93 Å and 5 Pt (2 at 2.99, 2 at 3.00 and 1 at 3.02 Å)", "Rh": "6 La (4 at 2.93 and 2 at 2.95 Å) [octahedron]", "Pt1": "6 La (4 at 2.99 and 2 at 3.04 Å) [octahedron]", "Pt2": "6 La at 3.00 Å [octahedron]", "Pt3": "6 La (2 at 2.99, 2 at 3.00 and 2 at 3.02 Å) [octahedron]"}, "lowest_mixture_of_other_formulas": [{"formula": "LaPt", "space_group": "Cmcm", "share_of_atoms": 0.833, "formation_energy_eV_per_atom": -1.273, "structure_is_from": "the Materials Project"}, {"formula": "LaRh", "space_group": "P6_3/mmc", "share_of_atoms": 0.167, "formation_energy_eV_per_atom": -0.812, "structure_is_from": "Alexandria"}], "energy_above_that_mixture_meV_per_atom": 46}, "structure": {"cell": {"a": 7.33, "b": 12.673, "c": 7.326, "beta": 109.52}, "sites": [["La", "4i", 0.2437, 0, 0.7511], ["La", "8j", 0.2449, 0.1632, 0.2456], ["Rh", "2a", 0, 0, 0], ["Pt", "2d", 0, 0.5, 0.5], ["Pt", "4g", 0, 0.3338, 0], ["Pt", "4h", 0, 0.1698, 0.5]], "relaxed_in": "r²SCAN", "before_relaxation": {"source": "a calculated one from the Alexandria database", "space_group": "C2/m", "cell": {"a": 7.33, "b": 12.702, "c": 7.361, "beta": 109.38}, "sites": [["La", "4i", 0.2443, 0, 0.7508], ["La", "8j", 0.2453, 0.1635, 0.246], ["Rh", "2a", 0, 0, 0], ["Pt", "2d", 0, 0.5, 0.5], ["Pt", "4g", 0, 0.3337, 0], ["Pt", "4h", 0, 0.1695, 0.5]]}}, "notes_on_the_results": {"notes": ["No lower state came from starting with parallel spins."]}, "run_times": {"relaxation_and_ground_state": ["The learned potential PET-MAD, first guess at the structure, which DFT may not use (12 atoms): 9 s on 4 vCPUs (AMD EPYC).", "Our DFT code, r²SCAN single point, 2 runs (12 atoms): 13 s (96 k-points, light settings) and 20 s (3×3×3 k-mesh, spin-polarised) on 4 vCPUs.", "Our DFT code, r²SCAN single point, 3 runs (12 atoms): from 11 s (96 k-points, spin-polarised, light settings) to 15 s (288 k-points) on 16 vCPUs (AMD EPYC), summing to 38 s.", "Our DFT code, r²SCAN relaxation, 2 runs (12 atoms): 16 s (5×5×5 k-mesh, 5 steps) and 25 s (288 k-points, 4 steps) on 16 vCPUs (AMD EPYC).", "Our DFT code, r²SCAN single point with band energies (12 atoms, 135 k-points, bands at 241 k-points): 23 s on 16 vCPUs (AMD EPYC).", "Our DFT code, r²SCAN single point with density of states (12 atoms, 63 k-points, 504-point k-mesh for the density of states): 14 s on 16 vCPUs (AMD EPYC).", "Our DFT code, r²SCAN+SOC single point with density of states (12 atoms, 63 k-points, 504-point k-mesh for the density of states): 75 s on 16 vCPUs (AMD EPYC).", "Together these used 54 vCPU-minutes."]}}